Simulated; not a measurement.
{"formula": "CaIrZnGa", "space_group": "Amm2", "property": "Mössbauer parameters", "of": {"nucleus": "193Ir"}, "method": {"name": "r²SCAN", "program": "dft", "known_error": "These runs use's own PAW data, which differ from the ground state's."}, "notes": ["Spin–orbit coupling is left out, which can move the gradients at and beside Ir. In our tests it moved some heavy elements' by next to nothing, and Bi's in Bi₂Se₃ by over half.", "Where the asymmetry is near 1, the signs and Vzz's axis say little."], "structure": {"cell": {"a": 7.099, "b": 4.114, "c": 10.459}, "sites": [["Ca", "2a", 0, 0, 0], ["Ca", "2b", 0.5, 0, 0.1274], ["Ir", "2a", 0, 0, 0.2755], ["Ir", "2b", 0.5, 0, 0.8449], ["Zn", "4c", 0.3087, 0, 0.4118], ["Ga", "4c", 0.1959, 0, 0.7228]], "relaxed_in": "r²SCAN", "starting_structure": "a calculated one from the Open Quantum Materials Database"}, "values": {"sites": {"Ir1": {"isomer_shift_mm_per_s": 0.89, "quadrupole_splitting_mm_per_s": -1.19, "Vzz_1e21_V_per_m2": -6.77, "asymmetry": 0.95, "Vzz_axis": "along b"}, "Ir2": {"isomer_shift_mm_per_s": 0.96, "quadrupole_splitting_mm_per_s": 1.47, "Vzz_1e21_V_per_m2": 8.67, "asymmetry": 0.78, "Vzz_axis": "along b"}}, "mean_isomer_shift_mm_per_s": 0.93}, "ground_state": {"method": "r²SCAN", "program": "dft", "energy_above_hull_meV_per_atom": 47, "magnetic_order": "none"}, "notes_on_the_results": {"notes": ["The parameters are for atoms at rest. Velocities are for the γ ray of 73 keV. The splitting has the sign of eQVzz, for the ground level's tabulated quadrupole moment Q of +751 mb (Stone, IAEA, INDC(NDS)-0833, 2021). A site's number counts its element's sites in the structure's order.", "By Löwdin's projections in the DFT code, Ir1's d orbitals hold 8.33 electrons, and dxy + dx²−y² − (dxz + dyz)/2 − dz² is +0.11, with z along the axis of Vzz; Ir2's d orbitals hold 8.44 electrons, and dxy + dx²−y² − (dxz + dyz)/2 − dz² is −0.08, with z along the axis of Vzz. These counts move charge from anions to cations, so they compare only between sites with like neighbours, and to about 0.03 electron. A positive imbalance makes Vzz more positive, but uneven p orbitals, which aren't counted, often outweigh it.", "The isomer shift is against Ir metal, from the density at the nucleus by a straight line that is fitted to the measured shifts of 7 sites. So few sites make the known error itself unsure, and five of them are complex ions, which we calculated in salts of our own choice."]}, "run_times": {"this_property": ["r²SCAN single point with electric field gradients (8 atoms, 2,700 k-points): 2.9 min on 4 vCPUs (Intel Xeon).", "r²SCAN single point with electric field gradients on a coarser k-mesh as a check (8 atoms, 1,344 k-points): 47 s on 4 vCPUs (Intel Xeon).", "r²SCAN single point (8 atoms, 576 k-points): 67 s on 4 vCPUs (Intel Xeon).", "Together these used 19 vCPU-minutes."]}}